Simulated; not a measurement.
{"formula": "Hf4AuC3", "space_group": "P6_3/mmc", "property": "orbital make-up of the electronic states", "method": {"name": "r²SCAN, with Löwdin's projections of the states", "program": "our DFT code", "known_error": "In our tests on 61 crystals, our DFT code and VASP agreed within 0.05 eV on a centre and 1 point on a share nine times in ten, but another choice of orbitals often changes a share by 10 to 60% of itself, and typically moves a centre by 0.1 eV, or by 0.3 for an early metal's d and 0.7 for a metal's p."}, "notes": ["Our DFT code projects the states on free atoms' orbitals, made orthogonal by Löwdin's method, and our own script averages over energy, so counts and shares are approximate.", "A shell's centre is the mean energy of the middle 80% of its filled states, over all its element's atoms, and its marks are the means around their 10% and 90% points. Its count includes its share of the bonds, so a formally empty shell has one too.", "Energies are from the Fermi level, and states are counted down to −12 eV, or −17 for Hf 5d and C 2p. A shell may have gaps between its marks, so its centre is a mean and needn't be a level. Weight in a distant band can pull a mark far out, and the centre too.", "Densities of states are of both spins, and are converged to about 5%, except beside narrow peaks and in dips. Those at the Fermi level are averaged over about 0.1 eV, so beside a steep edge they take in its tail.", "The rest of the states lies in shells that aren't named, such as most elements' outer s, or in no orbital, as between the atoms. Most metals' empty p shells aren't projected on, so their neighbours' counts and shares take in part of that weight.", "These states are calculated without spin–orbit coupling, which would split Au 5d and Hf 5d."], "values": {"filled_shells": {"Hf 5d": {"electrons_per_atom": 2.8, "centre_eV": null, "lower_mark_eV": null, "upper_mark_eV": -0.6}, "Au 5d": {"electrons_per_atom": 9.5, "centre_eV": -4.84, "lower_mark_eV": -5.7, "upper_mark_eV": -3.4}, "C 2p": {"electrons_per_atom": 3.4, "centre_eV": -3.23, "lower_mark_eV": -5.2, "upper_mark_eV": -1.9}}, "states_at_the_fermi_level_per_eV_per_atom": 0.46, "mean_states_per_eV_per_atom_in_ranges_from_the_fermi_level": {"−1.5 to 0 eV": 0.28, "−0.3 to 0 eV": 0.53, "0 to 0.3 eV": 0.3, "0 to 1.5 eV": 0.3}, "shares_at_the_fermi_level_percent": {"Hf 5d": 62, "C 2p": 11, "Au 5d": 4, "the rest": 23}, "states_at_the_fermi_level_per_eV_per_atom_of_its_element": {"Hf 5d": 0.57, "Au 5d": 0.13, "C 2p": 0.14}}, "structure": {"cell": {"a": 3.294, "c": 24.598}, "sites": [["Hf", "4e", 0, 0, 0.1595], ["Hf", "4f", "1/3", "2/3", 0.0528], ["Au", "2c", "1/3", "2/3", 0.25], ["C", "2a", 0, 0, 0], ["C", "4f", "1/3", "2/3", 0.6108]], "relaxed_in": "r²SCAN", "starting_structure": "a calculated one from the Open Quantum Materials Database"}, "ground_state": {"method": "r²SCAN", "program": "our DFT code", "energy_above_hull_meV_per_atom": 9, "magnetic_order": "none"}, "notes_on_the_results": {"notes": ["Part of Hf 5d lies far down, among the s bands, which pull its lower mark down to −9.2 eV, and can pull its centre too, which comes out at −3.48 eV, so neither is given as a value.", "Within 1.5 eV of the Fermi level the density of states, per eV and atom and averaged over about 0.1 eV, is highest (0.59) at −0.10 eV. It stays above half of that from −0.28 to +0.18 eV. Within 1.5 eV of the Fermi level it is lowest (0.14) at −1.05 eV."]}, "run_times": {"this_property": ["Our DFT code, r²SCAN single point with density of states (16 atoms, 432 k-points, 1,587-point k-mesh for the density of states): 33 s on 16 vCPUs (AMD EPYC)."]}}